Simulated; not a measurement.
{"formula": "Cu2ZnSnSe4", "space_group": "I-42m", "property": "orbital make-up of the electronic states", "method": {"name": "r²SCAN, with Löwdin's projections of the states", "program": "our DFT code", "known_error": "In our tests on 61 crystals, our DFT code and VASP agreed within 0.05 eV on a centre and 1 point on a share nine times in ten, but another choice of orbitals often changes a share by 10 to 60% of itself, and typically moves a centre by 0.1 eV, or by 0.3 for an early metal's d and 0.7 for a metal's p."}, "notes": ["Our DFT code projects the states on free atoms' orbitals, made orthogonal by Löwdin's method, and our own script averages over energy, so counts and shares are approximate.", "A shell's centre is the mean energy of the middle 80% of its filled states, over all its element's atoms, and its marks are the means around their 10% and 90% points. Its count includes its share of the bonds, so a formally empty shell has one too.", "In our tests against measurement (in arXiv:1505.05245 and arXiv:2007.11150), r²SCAN put the d states of Zn and Cd 1.6 to 3.2 eV too high.", "Energies are from the Fermi level, and states are counted down to −12 eV, or −17 for Zn 3d, Sn 5s, Sn 5p and Se 4p. A shell may have gaps between its marks, so its centre is a mean and needn't be a level. Weight in a distant band can pull a mark far out, and the centre too.", "Densities of states are of both spins, and are converged to about 5%, except beside narrow peaks and in dips. Those at the Fermi level are averaged over about 0.1 eV, so beside a steep edge they take in its tail.", "The rest of the states lies in shells that aren't named, such as most elements' outer s, or in no orbital, as between the atoms. Most metals' empty p shells aren't projected on, so their neighbours' counts and shares take in part of that weight.", "These states are calculated without spin–orbit coupling, which would split Se 4p and Sn 5p.", "The remaining notes are on the crystal's structure and ground state.", "r²SCAN puts Cu's and Ag's filled d levels too high, so such a compound's gap is typically 0.6 to 1.1 eV too narrow, and can close."], "values": {"filled_shells": {"Cu 3d": {"electrons_per_atom": 9.8, "centre_eV": -1.97, "lower_mark_eV": -3.7, "upper_mark_eV": -0.9}, "Zn 3d": {"electrons_per_atom": 10.0, "centre_eV": -7.46, "lower_mark_eV": -7.6, "upper_mark_eV": -7.1}, "Sn 5s": {"electrons_per_atom": 1.3, "centre_eV": -8.63, "lower_mark_eV": -14.4, "upper_mark_eV": -4.5}, "Sn 5p": {"electrons_per_atom": 2.0, "centre_eV": null, "lower_mark_eV": null, "upper_mark_eV": -2.0}, "Se 4p": {"electrons_per_atom": 4.8, "centre_eV": -3.8, "lower_mark_eV": -6.2, "upper_mark_eV": -1.0}}, "states_at_the_fermi_level_per_eV_per_atom": 0.004, "mean_states_per_eV_per_atom_in_ranges_from_the_fermi_level": {"−1.5 to 0 eV": 0.75, "−0.3 to 0 eV": 0.15, "0 to 0.3 eV": 0.001, "0 to 1.5 eV": 0.17}, "shares_at_the_fermi_level_percent": {"Se 4p": 53, "Cu 3d": 43, "Zn 3d": 1, "the rest": 3}, "states_at_the_fermi_level_per_eV_per_atom_of_its_element": {"Cu 3d": 0.007, "Zn 3d": 0.0, "Sn 5s": 0.0, "Sn 5p": 0.0, "Se 4p": 0.004}}, "structure": {"cell": {"a": 5.689, "c": 11.422}, "sites": [["Cu", "4d", 0, 0.5, 0.25], ["Zn", "2a", 0, 0, 0], ["Sn", "2b", 0, 0, 0.5], ["Se", "8i", 0.2411, 0.2411, 0.1342]], "relaxed_in": "r²SCAN", "starting_structure": "a calculated one from the Materials Project"}, "ground_state": {"method": "r²SCAN", "program": "our DFT code", "energy_above_hull_meV_per_atom": 9, "magnetic_order": "none"}, "notes_on_the_results": {"notes": ["Part of Sn 5p lies far down, among the s bands, which pull its lower mark down to −13.9 eV, and can pull its centre too, which comes out at −5.85 eV, so neither is given as a value.", "Within 1.5 eV of the Fermi level the density of states, per eV and atom and averaged over about 0.1 eV, is highest (1.41) at −1.45 eV. It stays above half of that from −2.18 to −0.48 eV. Unaveraged, it is under 0.002, as in a gap or a very light band, from about +0.00 to +0.25 eV."]}, "run_times": {"this_property": ["Our DFT code, r²SCAN single point with density of states (8 atoms, 7×7×7 k-mesh, 13×13×13 k-mesh for the density of states): 18 s on 16 vCPUs (AMD EPYC)."]}}